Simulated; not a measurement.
{"formula": "Ti2Nb6Mo", "space_group": "P-1", "property": "relaxed structure and formation energy", "method": {"name": "r²SCAN", "program": "dft", "known_error": "On alloys and other crystals with few anions or none in our tests, it missed measured formation enthalpies by 0.05 eV per atom and volumes by 1.5% on average. Its competing phases and elements may have used any of our builds. Put on one zero, their energies agreed within 0.13 meV per atom in nine of ten, but about one magnetic run in fifty ended in another state."}, "notes": ["A learned potential took the relaxation's first steps, and DFT finished it. No distortion of lower symmetry was looked for, except any that an order of spins or orbitals brings, so the crystal may be unstable against one.", "The hull is built from a list of measured and predicted phases of these elements, in the same method. Most of those were relaxed by a learned potential and then loosely by DFT, which in a few left the potential's cell as it was.", "In our tests the cohesive energies of 22 transition metals missed by 0.4 eV per atom on average, and a compound carries its elements' errors in proportion.", "The states at the Fermi level are averaged over about 0.1 eV.", "A label such as Nb1 counts that element's sites, in the structure's order.", "The formation energy is relative to ω-Ti (lower in r²SCAN than its usual form), bcc Nb and bcc Mo.", "Our list of phases has no other structure of this formula, so none was compared."], "values": {"formation_energy_eV_per_atom": 0.004, "energy_above_hull_meV_per_atom": 37, "cohesive_energy_eV_per_atom": 5.95, "band_gap_eV": 0.0, "states_at_fermi_level_per_eV_per_atom": 1.23, "unenhanced_sommerfeld_coefficient_mJ_per_K2_per_mol_of_atoms": 2.9, "density_g_per_cm3": 7.9, "volume_Å3_per_atom": 17.49, "magnetic_order": "none", "dimensions_of_bonding": 3, "is_polar": false, "nearest_neighbours_Å": {"Nb–Mo": 2.75, "Nb–Nb": 2.76, "Ti–Nb": 2.81}, "neighbours": {"Ti": "10 Nb at 2.81 to 3.34 Å and 4 Ti (2 at 2.83, 1 at 2.87 and 1 at 3.23 Å)", "Nb1": "10 Nb at 2.77 to 3.34 Å, 2 Mo at 2.79 and 3.27 Å and 2 Ti at 2.91 and 3.25 Å", "Nb2": "8 Nb (5 at 2.76 to 2.84 and 3 at 3.26 to 3.36 Å), 4 Ti (2 at 2.81 to 2.84 and 2 at 3.18 to 3.25 Å) and 2 Mo at 2.92 and 3.24 Å", "Nb3": "2 Mo at 2.75 and 3.26 Å, 8 Nb at 2.76 to 3.34 Å and 4 Ti (2 at 2.86 to 2.87 and 2 at 3.32 to 3.34 Å)", "Mo": "12 Nb at 2.75 to 3.27 Å and 2 Mo at 2.83 Å"}, "lowest_mixture_of_other_formulas": [{"formula": "Nb", "share_of_atoms": 0.444}, {"formula": "Nb2Mo", "space_group": "I4/mmm", "share_of_atoms": 0.333, "formation_energy_eV_per_atom": -0.1, "structure_is_from": "Alexandria"}, {"formula": "Ti", "share_of_atoms": 0.222}], "energy_above_that_mixture_meV_per_atom": 37}, "structure": {"cell": {"a": 2.828, "b": 7.027, "c": 8.149, "alpha": 101.11, "beta": 91.05, "gamma": 97.4}, "sites": [["Ti", "2i", 0.13, 0.3313, 0.5551], ["Nb", "2i", 0.2196, 0.6695, 0.112], ["Nb", "2i", 0.3596, 0.9995, 0.6666], ["Nb", "2i", 0.4246, 0.3262, 0.2199], ["Mo", "1a", 0, 0, 0]], "relaxed_in": "r²SCAN", "before_relaxation": {"source": "a calculated one from the Alexandria database", "space_group": "P-1", "cell": {"a": 2.818, "b": 7.088, "c": 8.173, "alpha": 100.77, "beta": 91.11, "gamma": 97.43}, "sites": [["Ti", "2i", 0.1299, 0.3329, 0.554], ["Nb", "2i", 0.2207, 0.6699, 0.1121], ["Nb", "2i", 0.3529, 1, 0.6663], ["Nb", "2i", 0.4295, 0.3283, 0.2214], ["Mo", "1a", 0, 0, 0]]}}, "notes_on_the_results": {"notes": ["No lower state came from starting with parallel or opposed spins."]}, "run_times": {"relaxation_and_ground_state": ["The learned potential PET-MAD, first guess at the structure, which DFT may not use (9 atoms): 12 s on 4 vCPUs (AMD EPYC).", "r²SCAN single point, 2 runs (9 atoms): 17 s (224 k-points, light settings) and 28 s (72 k-points, spin-polarised) on 4 vCPUs (AMD EPYC).", "r²SCAN single point, 20 runs: from 8 s (9 atoms, 240 k-points, light settings) to 47 s (18 atoms, 112 k-points, spin-polarised, light settings) on 16 vCPUs, summing to 7.1 min.", "r²SCAN relaxation (9 atoms, 280 k-points, 8 steps): 24 s on 16 vCPUs (AMD EPYC).", "r²SCAN single point with band energies (9 atoms, 320 k-points, bands at 754 k-points): 22 s on 16 vCPUs (AMD EPYC).", "Together these used 2.2 vCPU-hours."]}}